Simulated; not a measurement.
{"formula": "CaRu2Zn2B", "space_group": "P4/mmm", "property": "magnetic moments under pressure", "method": {"name": "r²SCAN, from cells of slightly less and more volume with the shape and atoms relaxed, at 0 K", "program": "dft", "known_error": "In our tests of r²SCAN on three strongly magnetic metals, the net moment's fall with pressure was within 12% of the measured one in two of them, but three times too small in YFe₂, and in 29 crystals whose d ln m/d ln V was 1 or more, another meta-GGA found no magnetic order in half, and typically differed by a factor of two in the rest."}, "caution": "The crystal's structure or ground state is in some doubt; see the notes after the results.", "values": {"log_moment_slope_with_log_volume": 9.63, "hydrostatic_bulk_modulus_GPa": 118}, "structure": {"cell": {"a": 4.189, "c": 5.397}, "sites": [["Ca", "1a", 0, 0, 0], ["Ru", "2e", 0, 0.5, 0.5], ["Zn", "2h", 0.5, 0.5, 0.2337], ["B", "1b", 0, 0, 0.5]], "relaxed_in": "r²SCAN", "starting_structure": "a calculated one from the Alexandria database"}, "ground_state": {"method": "r²SCAN", "program": "dft", "energy_above_hull_meV_per_atom": 26, "magnetic_order": "ferromagnetic", "kind_of_order_is_decided_in_this_method": false}, "notes_on_the_results": {"notes": ["With 2% less and more volume (steps of 0.02 in ln V), and the shape and atoms relaxed, in the same magnetic order, the pressure changes by +2.49 and −2.22 GPa, which is a bulk modulus of 118 GPa. Each 1% of volume changes a by 0.25% and c by 0.50%.", "The integral of the spin density's size, which is 0.09 μB per atom, changes by −20.79% when squeezed and by +17.72% when stretched, so d ln m/d ln V is 9.63. The net moment changes by −0.077 and +0.064 μB per formula unit.", "The remaining notes are on the crystal's structure and ground state.", "The magnetic order is undecided, since the lowest states are too close to rank with confidence. DFT often gives a metal weak moments that the real one lacks, so this one's may not be real."]}, "run_times": {"this_property": ["r²SCAN relaxation in a fixed cell, 5 runs (6 atoms, 864 k-points, spin-polarised, 3 steps): 8 to 32 s each on 16 vCPUs, summing to 1.7 min."]}}